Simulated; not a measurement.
{"material": "amorphous Si₆₃Al₃₇ oxynitride with 54% N", "family": "silicate glasses and oxynitrides", "design": {"base": "Si", "second": "Al", "second_percent": 37, "third": null, "third_percent": 0, "fourth": null, "fourth_percent": 0, "nitrogen": 54}, "nominal_atomic_percent": {"Al": 15.23, "N": 31.77, "O": 27.06, "Si": 25.94}, "method": "One cell of this glass, which learned potentials quenched from the melt and DFT then relaxed. One cell's values scatter about the glass's. Springs kept the hot anions from pairing. So fast a quench leaves more disorder than a real glass has, and the composition may really crystallise or unmix. VASP then calculated the cells in r²SCAN+rVV10 at one k-point, without spin. A cell counts as relaxed if no force is over 0.15 eV/Å. A learned potential proposes how the ions follow a strain or a field, and directions in which it slides are pinned. That can leave one cell's modulus a fifth too high. The moduli are Voigt's averages, an upper bound. Neighbours are counted within 1.32 times the cation's usual distance to its three nearest anions, and their means are over the cations. The mean bond length averages each kind of bond's median. The formation energy is from the elements' crystals and molecules, whose runs had their own cutoff and k-meshes, with no correction. The electrons' responses are plain r²SCAN's. The spectrum is of independent electrons on a finer mesh, with the empty bands raised by HSE06's shift. Tauc's line is fitted where α is 30,000 to 200,000 per cm, and no gap is given where it ends well below the cells' lowest transitions. The index is at 633 nm, from ε∞ in a finite field, with that spectrum's dispersion.", "check_against_measurements": {"summary": "Against measurements on dense films and bulk glasses of oxides and oxynitrides, this method's mean error, and its root-mean-square error in a change, were: density 1% low and 5% (45 cases); Young's modulus 18% low and 21% (29 cases); index 1% high and 3% (34 cases); dielectric constant κ 3% low and 37% (76 cases); Tauc gap 13% low and 23% (31 cases, and 1 with no value). Over amorphous materials of all sorts, they were 1% high and 2% for 50 bond lengths, and 1% high and 13% for 53 coordination numbers. No formation energy or thermal conductivity was compared.", "properties": {"density": {"bar": "met", "least_change_taken_as_resolved": "12%"}, "Young's modulus": {"bar": "missed, with an error in a change of 21% (23% among films), against a bar of 11% and 64% for predicting no change", "least_change_taken_as_resolved": "26%"}, "refractive index": {"bar": "missed, with an error in a change of 4.1% among films, against a bar of 3.5% and 19% for predicting no change", "least_change_taken_as_resolved": "7%"}, "dielectric constant κ": {"bar": "missed, with an error in a change of 37% (45% among films), against a bar of 15% and 90% for predicting no change", "least_change_taken_as_resolved": "45%"}, "Tauc gap": {"bar": "missed, with an error in a change of 23%, against a bar of 9% and 39% for predicting no change", "least_change_taken_as_resolved": "26%"}, "mean bond length": {"bar": "missed, with an error in a change of 2.7% among films, against a bar of 2% and 22% for predicting no change", "least_change_taken_as_resolved": "4%"}, "mean coordination number": {"bar": "missed, with an error in a change of 13% (15% among films), against a bar of 10% and 69% for predicting no change", "least_change_taken_as_resolved": "17%"}}}, "atoms_in_the_cell": {"Al": 15, "N": 31, "O": 26, "Si": 25}, "density_g_per_cm3": 2.976, "youngs_modulus_gpa": 185.943, "mean_coordination": 4.025, "mean_bond_length_angstrom": 1.762, "formation_energy_ev_per_atom": -1.948, "static_dielectric_constant": 7.844, "refractive_index": 1.851, "tauc_gap_ev": 5.15, "bulk_modulus_gpa": 120.841, "shear_modulus_gpa": 74.764, "electronic_dielectric_constant": 3.348, "hse06_gap_between_levels_at_gamma_ev": 3.933, "failures": [], "structure_from_the_learned_potential": {"cubic_cell_side_angstrom": 10.307, "positions_angstrom": {"Al": [[6.083, 9.287, 8.012], [9.223, 10.185, 8.866], [6.463, 0.08, 2.858], [9.931, 7.56, 10.211], [1.679, 8.486, 9.097], [3.405, 9.726, 6.722], [6.791, 6.106, 8.419], [3.753, 1.862, 2.106], [3.522, 2.358, 5.177], [6.021, 4.704, 4.188], [6.72, 2.707, 2.086], [2.036, 7.56, 2.188], [9.546, 7.574, 7.114], [5.947, 5.467, 0.968], [6.785, 3.223, 9.147]], "N": [[8.189, 0.661, 2.451], [2.356, 9.171, 5.296], [4.737, 3.785, 5.14], [2.537, 9.859, 8.385], [8.455, 3.57, 8.474], [3.263, 6.611, 5.76], [7.033, 4.96, 9.908], [4.178, 0.988, 6.201], [3.333, 2.222, 8.556], [10.077, 8.499, 8.646], [5.055, 0.399, 8.87], [0.766, 2.993, 8.859], [0.986, 4.568, 3.776], [6.041, 7.682, 9.193], [8.707, 8.479, 1.031], [0.965, 7.344, 3.748], [6.102, 6.584, 4.796], [5.765, 2.972, 7.709], [7.428, 9.81, 9.43], [0.947, 6.947, 6.611], [5.879, 9.633, 1.162], [0.053, 2.063, 3.936], [3.343, 8.886, 2.624], [3.458, 0.644, 0.73], [8.94, 5.956, 4.915], [1.949, 2.831, 6.054], [5.38, 5.747, 7.305], [8.145, 8.408, 6.1], [2.673, 1.18, 3.539], [6.526, 2.172, 0.314], [9.785, 3.636, 6.254]], "O": [[9.386, 3.575, 0.641], [9.49, 1.105, 7.675], [9.547, 5.955, 9.825], [0.423, 10.14, 2.451], [9.352, 6.094, 2.313], [8.36, 6.081, 7.414], [6.316, 9.736, 4.435], [6.764, 0.18, 6.962], [4.488, 5.767, 0.096], [2.939, 7.097, 8.545], [2.516, 4.735, 7.82], [3.786, 8.297, 0.136], [4.88, 8.457, 6.796], [8.421, 0.81, 5.132], [2.875, 6.065, 2.317], [1.165, 2.076, 1.371], [7.737, 2.945, 3.526], [7.111, 4.309, 5.81], [6.819, 7.02, 1.388], [1.249, 7.889, 0.537], [5.423, 1.57, 2.717], [8.024, 8.032, 3.523], [6.105, 4.443, 2.382], [3.332, 3.488, 2.473], [1.492, 4.481, 0.886], [9.793, 0.451, 0.11]], "Si": [[1.835, 7.52, 5.216], [8.7, 1.662, 3.804], [10.249, 5.955, 3.761], [7.7, 7.238, 4.924], [2.134, 3.142, 7.788], [2.196, 4.626, 2.377], [4.344, 7.071, 9.519], [4.096, 9.453, 1.213], [4.744, 1.668, 7.626], [7.424, 9.948, 5.629], [8.608, 4.862, 6.221], [6.961, 8.507, 0.24], [8.275, 7.276, 2.168], [1.045, 1.326, 2.808], [4.937, 6.9, 6.058], [3.319, 0.708, 9.33], [2.852, 9.839, 3.887], [6.263, 0.604, 10.121], [9.698, 2.689, 7.794], [0.672, 3.306, 5.024], [2.385, 6.183, 7.182], [0.652, 3.218, 0.296], [5.575, 4.16, 6.571], [9.347, 10.144, 1.508], [8.732, 4.582, 9.823]]}}, "structure_relaxed_by_dft": {"cubic_cell_side_angstrom": 10.297, "positions_angstrom": {"Al": [[6.078, 9.273, 8.006], [9.233, 10.168, 8.864], [6.484, 0.072, 2.852], [9.932, 7.529, 10.211], [1.676, 8.476, 9.106], [3.364, 9.725, 6.736], [6.782, 6.097, 8.4], [3.777, 1.865, 2.112], [3.509, 2.356, 5.177], [5.964, 4.753, 4.179], [6.713, 2.731, 2.085], [2.049, 7.563, 2.203], [9.525, 7.569, 7.111], [5.925, 5.465, 0.967], [6.765, 3.225, 9.141]], "N": [[8.222, 0.614, 2.459], [2.345, 9.161, 5.302], [4.716, 3.784, 5.127], [2.52, 9.857, 8.401], [8.429, 3.572, 8.451], [3.245, 6.602, 5.759], [7.021, 4.956, 9.901], [4.167, 0.973, 6.18], [3.333, 2.219, 8.532], [10.075, 8.482, 8.649], [5.047, 0.399, 8.869], [0.754, 2.998, 8.851], [0.983, 4.56, 3.769], [6.031, 7.675, 9.186], [8.706, 8.463, 1.026], [0.956, 7.34, 3.739], [6.068, 6.611, 4.778], [5.763, 2.963, 7.691], [7.43, 9.799, 9.422], [0.925, 6.937, 6.598], [5.884, 9.624, 1.158], [0.084, 2.031, 3.942], [3.368, 8.884, 2.653], [3.462, 0.644, 0.745], [8.922, 5.957, 4.898], [1.943, 2.833, 6.055], [5.365, 5.741, 7.292], [8.122, 8.412, 6.098], [2.701, 1.188, 3.552], [6.531, 2.173, 0.317], [9.763, 3.632, 6.244]], "O": [[9.375, 3.564, 0.633], [9.475, 1.097, 7.672], [9.535, 5.94, 9.789], [0.477, 10.107, 2.441], [9.343, 6.077, 2.299], [8.335, 6.078, 7.389], [6.307, 9.724, 4.429], [6.736, 0.192, 6.964], [4.47, 5.743, 0.084], [2.928, 7.097, 8.54], [2.491, 4.742, 7.829], [3.786, 8.276, 0.155], [4.861, 8.451, 6.81], [8.385, 0.849, 5.137], [2.889, 6.066, 2.331], [1.167, 2.078, 1.372], [7.787, 2.945, 3.469], [7.084, 4.322, 5.768], [6.809, 7.014, 1.379], [1.252, 7.876, 0.555], [5.448, 1.564, 2.712], [8.018, 8.021, 3.511], [6.093, 4.461, 2.392], [3.338, 3.489, 2.448], [1.485, 4.494, 0.887], [9.816, 0.432, 0.112]], "Si": [[1.823, 7.513, 5.208], [8.721, 1.65, 3.788], [10.237, 5.947, 3.752], [7.676, 7.241, 4.915], [2.125, 3.144, 7.781], [2.196, 4.626, 2.379], [4.334, 7.059, 9.508], [4.1, 9.442, 1.226], [4.758, 1.647, 7.603], [7.406, 9.96, 5.629], [8.588, 4.856, 6.194], [6.963, 8.498, 0.237], [8.271, 7.264, 2.158], [1.08, 1.312, 2.804], [4.915, 6.902, 6.055], [3.312, 0.718, 9.333], [2.899, 9.841, 3.924], [6.263, 0.608, 10.115], [9.676, 2.686, 7.778], [0.668, 3.299, 5.019], [2.363, 6.181, 7.177], [0.656, 3.221, 0.294], [5.562, 4.149, 6.553], [9.38, 10.114, 1.513], [8.719, 4.568, 9.806]]}}, "run_times": ["melt and quench on the learned potential PET-MAD-S 1.6 (with VASP's single points, to correct its pressure), 6 runs (97 to 102 atoms): 5,010 to 7,003 s each on 4 vCPUs (AMD EPYC).", "r²SCAN+rVV10 relaxation in VASP, 6 runs (97 to 102 atoms): 246 to 461 s each on 16 vCPUs (AMD EPYC, Intel Xeon).", "r²SCAN response to a field in VASP, 4 runs (97 to 100 atoms): 373 to 1,018 s each on 16 vCPUs (AMD EPYC, Intel Xeon).", "r²SCAN+rVV10 force constants in VASP, 4 runs (97 to 100 atoms): 546 to 591 s each on 16 vCPUs (AMD EPYC).", "r²SCAN+rVV10 elastic constants in VASP, 6 runs (97 to 102 atoms): 537 to 961 s each on 16 vCPUs (AMD EPYC, Intel Xeon).", "HSE06 levels in VASP, 4 runs (97 to 100 atoms): 78 to 133 s each on 16 vCPUs (AMD EPYC, Intel Xeon).", "r²SCAN optical spectrum in VASP, 4 runs (97 to 100 atoms): 290 to 573 s each on 16 vCPUs (AMD EPYC, Intel Xeon)."]}